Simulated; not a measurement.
{"step": "SiCl2F2* → SiCl2F* + F*", "face": "TaSi₂(10-12)", "about": "Part of a network of reactions for the thermal atomic layer deposition of TaSi2 on itself. The slab was cut from the crystal at rev-vdW-DF2's lattice (a = 4.800, c = 6.586 Å), and is 7.6 Å thick, with its lowest 52% of atoms held and Si outermost. In rev-vdW-DF2 it had the lowest surface energy of 24 endings of 6 low-index faces that aren't polar, each in its smallest cell, at chemical potentials midway between those of the film's equilibria with its two neighbouring solids. In rev-vdW-DF2's tests of this slab with Cl, CO and an adatom, a finer k-mesh than the energies' moved an energy of adsorption by up to 0.009 eV (0.6%), a wider cell (where the site was the same) by 0.01 eV (0.7%), and more held layers by 0.06 eV (3.8%), where the percentages are of those energies' mean size.", "method": "Plane-wave PAW DFT in our DFT code. rev-vdW-DF2 made the structures and vibrations, from starts that learned potentials proposed, and r²SCAN+rVV10, optB88-vdW and RPBE are single points on those structures. optB88-vdW is close kin to rev-vdW-DF2, so their agreement shows little, and RPBE has no dispersion, so it binds large fragments too weakly. A star marks what is adsorbed. Each fragment is alone in its cell on a clean face, where a film that grows is crowded and rough. Energies are electronic, with no zero-point energy unless they say so. The slab is Ta27Si60, with its lowest 45 atoms held, in a cell of 1.53 nm² by 25 Å, with a dipole correction. Its k-mesh is 2×2 shifted for structures and 3×3 shifted for energies, which are extrapolated from a Gaussian smearing of 0.2 eV. Each energy had a search for lower electronic states. rev-vdW-DF2's also tested for a magnet, and the other methods have spin only where it found one. Wavenumbers are with the slab held still, so by the reduced mass the stretch of a bond to one of its atoms is too low, by up to about half where that atom is much the lighter. Reactants and products are each at their lowest found, and apart, from runs that aren't among those timed here. For a metal complex that any cycle doses, a whole silane, H2, O2, O3 and N2O, that is only among the forms in which it lands from the gas. Free molecules and solids were relaxed in rev-vdW-DF2 too, in cells and meshes of their own, and each method has one cutoff for them and the slab. Atoms count as bonded within 1.22 times the sum of their covalent radii plus 0.1 Å, and hollows of different stacking aren't told apart.", "search": "The learned potential PET-MAD began 18 scans and 40 guesses with the bonds half made, and refined the lowest, which it also tried at 24 other places. Another learned potential climbed from 32 copies of the lowest tops. DFT tried 2 of the lowest paths, and a lower one may exist. Moves between sites and conformers are taken to be faster than the step. One calculator jumped between all these structures, which is the likely cause of any warning on its trajectory's energy.", "known_errors": ["Against 15 barriers of small molecules on Ru, Rh, Ir and NiAl, derived from measurements (three are those of functionals that match molecular beams, one of them RPBE), the mean absolute error was 0.41 eV (46% of the mean size) in rev-vdW-DF2, 0.50 (55%) in r²SCAN+rVV10, 0.35 (39%) in optB88-vdW and 0.16 (18%) in RPBE. On average rev-vdW-DF2 put the 7 from the gas 0.56 eV (77%) too low, the 5 splittings on the surface 0.29 eV (31%) too low and the 3 recombinations 0.28 eV (22%) too high. In rev-vdW-DF2, 29 differences between them of over 0.2 eV (0.87 on average) were 58% off, and 86% had the right sign. So rev-vdW-DF2 missed our pass mark (0.2 eV and 25%, with differences under 50% off and 85% right in sign). RPBE met it. Trends between faces are barely tested. No measured case had a halogen, a precursor or a large ligand, or was on Mo or a silicide.", "A random 162 steps were searched again on PET-MAD alone, about three times as hard and from another seed. In rev-vdW-DF2 its top was over 0.1 eV lower (about 14% of a typical barrier) in 24, and that much higher in 11. Only 10 of the lower ones were converged saddles that lead to the products, and those were at most 0.5 eV lower.", "As a test of the program alone, VASP made r²SCAN+rVV10 single points on the same structures for 1099 steps of smaller fragments without spin. Its barriers differed from our DFT code's by a mean 0.004 eV (0.6% of their mean size), and by at most 0.03."], "outcome": "The top is a saddle that was converged on DFT's forces, with a negative curvature along its mode. DFT relaxations from its two sides gave the structures before and after it. Those could stop at 0.05 eV/Å, so either may be a shelf and no true minimum. The saddle's mode hardly changes the reacting Si–F distance, so it's mainly another motion, such as a turn, a slide or an approach to the slab.", "top_above_the_reactants_eV": {"rev-vdW-DF2": 0.69, "r²SCAN+rVV10": 0.73, "optB88-vdW": 0.71, "RPBE": 0.88, "range": "0.19 eV, 25% of their mean size (0.04 eV without RPBE)"}, "top_above_the_free_molecule_eV": {"rev-vdW-DF2": 0.36, "r²SCAN+rVV10": 0.38, "optB88-vdW": 0.28, "RPBE": 1.06, "range": "0.78 eV, 150% of their mean size (0.10 eV without RPBE)", "signs": "agree"}, "reaction_energy_eV": {"rev-vdW-DF2": -0.4, "r²SCAN+rVV10": -0.29, "optB88-vdW": -0.36, "RPBE": -0.15, "range": "0.25 eV, 83% of their mean size (0.11 eV without RPBE)", "signs": "agree"}, "rates": {"about": "By transition-state theory, at kT/h over the highest in free energy of the top and the two sides, with no tunnelling, diffusion or count of equivalent paths. Where two fragments meet, a constant is per site, and is to be multiplied by both coverages. The adsorbate's atoms vibrate harmonically on a rigid slab, with imaginary modes and those under 50 cm⁻¹ raised to that, which understates the entropy of what is loosely bound.", "°C": [200, 300, 400], "forward": {"rev-vdW-DF2_zero_point_change_to_the_top_eV": -0.03, "rev-vdW-DF2_prefactor_over_the_top_at_300_°C_per_s": "5.2e+11", "log10_rate_constant_per_s": {"rev-vdW-DF2": [4.7, 5.9, 6.8], "r²SCAN+rVV10": [4.3, 5.6, 6.5], "optB88-vdW": [4.5, 5.8, 6.7], "RPBE": [2.7, 4.3, 5.4], "range": [2.0, 1.6, 1.4], "range_without_RPBE": [0.4, 0.3, 0.3]}}, "backward": {"rev-vdW-DF2_zero_point_change_to_the_top_eV": 0.0, "rev-vdW-DF2_prefactor_over_the_top_at_300_°C_per_s": "1.4e+12", "log10_rate_constant_per_s": {"rev-vdW-DF2": [0.5, 2.5, 3.9], "r²SCAN+rVV10": [1.3, 3.2, 4.5], "optB88-vdW": [0.7, 2.7, 4.1], "RPBE": [1.1, 3.0, 4.4], "range": [0.8, 0.7, 0.6], "range_without_RPBE": [0.8, 0.7, 0.6]}}, "from_the_gas": {"about": "Of an ideal gas that is trapped at every collision, and then either leaves or takes this step, on 15 sites a nm².", "collisions_per_site_and_s_at_10_Pa": [6900.0, 6300.0, 5800.0], "log10_chance_per_collision": {"rev-vdW-DF2": [-8.5, -7.6, -7.0], "r²SCAN+rVV10": [-8.6, -7.8, -7.1], "optB88-vdW": [-7.6, -6.9, -6.4], "RPBE": [-15.9, -13.8, -12.2], "range": [8.3, 6.9, 5.8], "range_without_RPBE": [1.0, 0.9, 0.7]}}}, "in_rev-vdW-DF2": {"apart": {"SiCl2F2*": "no bond to the slab", "F*": "F to 1 Si", "SiCl2F*": "Si to 1 Ta"}, "along_the_path": {"before": {"eV_against_the_top_on_the_structures_mesh": -0.6, "parting_Si2–F3_Å": 1.58, "bonded": "no bond to the slab"}, "top": {"eV_against_the_top_on_the_structures_mesh": 0.0, "parting_Si2–F3_Å": 1.73, "bonded": "Si to 1 Si; F to 1 Ta"}, "after": {"eV_against_the_top_on_the_structures_mesh": -0.57, "parting_Si2–F3_Å": 2.85, "bonded": "Si to 1 Si; F to 1 Ta"}}, "at_the_top": {"bonds_to_the_slab_Å": {"Si2–Si(s)": [2.58], "F3–Ta(s)": [2.33]}, "own_bonds_Å": {"F1–Si2": 1.61, "Si2–F3": 1.73, "Si2–Cl4": 2.08, "Si2–Cl5": 2.12}, "bader_charge_e": -0.4, "bader_charges_e": {"F1": -0.86, "Si2": 2.75, "F3": -0.88, "Cl4": -0.72, "Cl5": -0.71}, "work_function_eV": {"clean": 4.94, "with_it": 5.53}, "d_band_centre_of_the_bonded_atoms_when_clean_eV": 0.62, "largest_move_of_a_slab_atom_Å": 0.15, "wavenumbers_cm-1": "46i 21 49 61 95 98 174 192 243 267 339 406 493 570 833", "structure_Å": "F1 0.00 0.00 2.51; Si2 1.13 1.14 2.40; F3 0.39 2.48 1.58; Cl4 0.95 2.14 4.21; Cl5 3.07 0.36 2.76; Si(s) 1.62 0.46 -0.04; Ta(s) -0.02 2.46 -0.71"}}, "notes": ["SiCl2F2* is taken as it lands from the gas, with no full bond from its Si to the slab. A form with one may be much lower, and may be the one in which it lands on another face.", "In RPBE the reactant lies above the free molecule at this structure, so that method's rates here mean little."], "run_times": ["a search for a fragment's poses with the learned potential PET-MAD (92 atoms): 494 s on 16 vCPUs (AMD EPYC).", "a search for a step's saddles with the learned potential PET-MAD (92 atoms): 2,460 s on 16 vCPUs (AMD EPYC).", "rev-vdW-DF2 search for a saddle and its ends in our DFT code, with the learned potential PET-MAD choosing the steps, 2 runs (92 atoms): 825 to 890 s each on 16 vCPUs (AMD EPYC).", "rev-vdW-DF2 relaxation of a slab in our DFT code (87 atoms): 36 s on 16 vCPUs (AMD EPYC).", "rev-vdW-DF2 single point on a slab in our DFT code, with a search for lower electronic states, 3 runs (87 to 92 atoms): 24 to 396 s each on 16 vCPUs (AMD EPYC).", "r²SCAN+rVV10 single point on a slab in our DFT code, with a search for lower electronic states, 2 runs (87 to 92 atoms): 135 to 257 s each on 16 vCPUs (AMD EPYC).", "optB88-vdW single point on a slab in our DFT code, with a search for lower electronic states, 2 runs (87 to 92 atoms): 43 to 85 s each on 16 vCPUs (AMD EPYC).", "RPBE single point on a slab in our DFT code, with a search for lower electronic states, 2 runs (87 to 92 atoms): 48 to 85 s each on 16 vCPUs (AMD EPYC).", "searches for saddles and their ends with a learned potential, and not DFT (92 atoms): 29 s on one shared H100.", "rev-vdW-DF2 force constants of an adsorbate by finite differences in our DFT code (92 atoms): 720 s on 16 vCPUs (AMD EPYC)."]}